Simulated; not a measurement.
{"formula": "CaScS2F", "space_group": "P4/nmm", "property": "Bader charges", "method": {"name": "r²SCAN, with Bader's analysis of the density", "program": "our DFT code", "known_error": "In our tests on over 100 crystals, our DFT code's and VASP's mean charges of an element differed by 0.01 e in the median, and by about 0.3 e at most, in perchlorates, where our DFT code's match a calculation with all the electrons."}, "notes": ["Sites are numbered by element in the order of the structure's list, and are given only where an element's atoms differ by 0.05 e or more.", "A Bader charge is not an oxidation state: in a salt it's usually smaller, and in an alloy it also counts how the atoms share the space.", "Our own script averages the atoms' charges, and gives any maximum of the density on a bond between two like atoms of a non-metal or metalloid to those atoms."], "caution": "The crystal's structure or ground state is in some doubt; see the notes after the results.", "values": {"mean_charges_e": {"Ca": 1.62, "Sc": 1.86, "S": -1.32, "F": -0.84}, "charges_of_unlike_sites_e": {"S1": -1.36, "S2": -1.28}, "mean_basin_volumes_Å3": {"Ca": 12.1, "Sc": 10.5, "S": 28.8, "F": 12.3}}, "structure": {"origin_choice": 2, "cell": {"a": 3.747, "c": 13.193}, "sites": [["Ca", "2c", 0.25, 0.25, 0.1031], ["Sc", "2c", 0.25, 0.25, 0.6191], ["S", "2c", 0.25, 0.25, 0.4098], ["S", "2c", 0.25, 0.25, 0.7957], ["F", "2a", 0.75, 0.25, 0]], "relaxed_in": "r²SCAN", "starting_structure": "a calculated one from the Alexandria database"}, "ground_state": {"method": "r²SCAN", "program": "our DFT code", "energy_above_hull_meV_per_atom": 70, "magnetic_order": "none"}, "notes_on_the_results": {"notes": ["The remaining notes are on the crystal's structure and ground state.", "In r²SCAN, a gap as narrow as this crystal's is often half the real one, or less."]}, "run_times": {"this_property": ["Our DFT code, r²SCAN single point with Bader charges (10 atoms, 196 k-points): 12 s on 4 vCPUs (AMD EPYC)."]}}